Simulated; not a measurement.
{"formula": "V7O13", "space_group": "P-1", "property": "phonon spectrum", "method": {"name": "harmonic phonons by finite displacements in r²SCAN+U", "program": "Our DFT code for the forces and phonopy 4.13 for the interpolation, with our own scripts for the force constants and sums", "known_error": "In our tests of r²SCAN, 11 of 136 crystals with a measured structure had an imaginary mode, and in 7 crystals whose lowest mode was at 20i to 73i cm⁻¹, VASP's lay within 9 cm⁻¹ of it."}, "notes": ["The force constants are from frozen waves at 8 distinct wavevectors, on a superlattice that is at least 10 Å across.", "The electrons are smeared by 0.15 eV, which weakens any anomaly that comes from the Fermi surface.", "The zone's boundary is listed only where a wave doubles the cell.", "r²SCAN can invent an imaginary mode in a magnetic metal: in our test it gave a stable ferromagnet (hcp Co) a large one, in two programs.", "The k-points can move a metal's low modes far: in our tests a denser mesh raised one by half in one metal, and made a large imaginary one real in another.", "The spectrum is that of this magnetic state, and weak moments that the real metal lacks could hide an instability.", "The dispersion's lines are in the reciprocal axes of the conventional cell, and run from Γ up to the wave that doubles the primitive cell. A point with * is interpolated, which is least sure for the lowest branches, and can make a real mode imaginary. Only the lowest and the highest modes are listed, and … stands for the rest.", "A negative frequency is an imaginary one.", "Wavevectors q are in the reciprocal axes of the conventional cell.", "The remaining notes are on the crystal's structure and ground state.", "r²SCAN+U can choose the wrong magnetic order, or give one to a crystal that really has none."], "caution": "Some of these results are doubtful; see the notes after them.", "structure": {"cell": {"a": 5.463, "b": 6.952, "c": 11.217, "alpha": 83.02, "beta": 90.13, "gamma": 72.36}, "sites": [["V", "1a", 0, 0, 0], ["V", "1c", 0, 0.5, 0], ["V", "2i", 0.207, 0.2818, 0.5602], ["V", "2i", 0.2165, 0.7816, 0.5532], ["V", "2i", 0.2013, 0.9949, 0.2946], ["V", "2i", 0.1967, 0.4869, 0.2854], ["V", "2i", 0.4102, 0.2532, 0.8591], ["V", "2i", 0.3901, 0.7603, 0.8522], ["O", "2i", 0.032, 0.4238, 0.8309], ["O", "2i", 0.0531, 0.5674, 0.5925], ["O", "2i", 0.1134, 0.7319, 0.9478], ["O", "2i", 0.1258, 0.7365, 0.3779], ["O", "2i", 0.1599, 0.8551, 0.7085], ["O", "2i", 0.1943, 0.0546, 0.4749], ["O", "2i", 0.2383, 0.9084, 0.137], ["O", "2i", 0.2859, 0.0313, 0.8968], ["O", "2i", 0.3257, 0.2152, 0.2508], ["O", "2i", 0.3642, 0.3299, 0.0141], ["O", "2i", 0.4213, 0.1881, 0.6794], ["O", "2i", 0.4575, 0.3376, 0.4449], ["O", "2i", 0.5075, 0.4871, 0.796]], "relaxed_in": "r²SCAN+U (U = 1 eV on V)", "starting_structure": "a calculated one from the Materials Project"}, "values": {"has_imaginary_modes": true, "most_imaginary_frequency_cm-1": -240, "most_imaginary_at": "q = (0, 1/2, 1/2)", "highest_frequency_cm-1": 773, "optical_frequencies_at_gamma_cm-1": [-175, 107, 113, 126, 134, 137, 155, 162, 167, 173, 177, 182, 183, 187, 187, 193, 201, 201, 209, 217, 218, 220, 222, 231, 236, 241, 246, 251, 255, 260, 265, 271, 274, 276, 282, 285, 292, 299, 300, 305, 310, 311, 315, 315, 318, 321, 326, 330, 332, 334, 339, 342, 346, 352, 352, 365, 365, 371, 372, 378, 382, 383, 388, 399, 405, 405, 410, 410, 419, 420, 422, 423, 427, 433, 434, 436, 447, 461, 462, 464, 468, 473, 478, 479, 484, 487, 491, 493, 495, 504, 512, 512, 518, 519, 533, 541, 544, 550, 552, 556, 560, 562, 574, 579, 585, 591, 595, 619, 620, 636, 638, 684, 685, 730, 738, 756, 763], "frequencies_at_zone_boundary_cm-1": {"q = (0, 1/2, 1/2)": [-240, 79, 99, 107, 113, 123, 126, 134, 149, 152, 154, 159, 163, 178, 184, 187, 190, 192, 198, 202, 207, 208, 220, 221, 227, 229, 233, 236, 243, 250, 258, 261, 263, 267, 267, 272, 280, 285, 288, 288, 291, 298, 305, 306, 312, 315, 317, 319, 328, 329, 330, 331, 338, 339, 344, 347, 350, 355, 356, 360, 366, 367, 372, 373, 377, 379, 387, 392, 396, 401, 401, 411, 416, 416, 420, 422, 431, 439, 442, 447, 447, 453, 453, 461, 462, 463, 468, 478, 482, 483, 492, 493, 506, 511, 517, 520, 525, 528, 532, 535, 545, 546, 554, 555, 569, 572, 579, 580, 596, 608, 615, 619, 636, 643, 677, 680, 732, 734, 756, 762], "q = (1/2, 1/2, 1/2)": [-233, 81, 95, 110, 130, 146, 152, 153, 155, 159, 160, 170, 170, 175, 178, 182, 196, 201, 209, 214, 214, 223, 224, 235, 236, 240, 244, 250, 250, 253, 265, 265, 269, 269, 276, 281, 282, 286, 292, 294, 302, 302, 304, 307, 314, 316, 321, 324, 326, 328, 333, 334, 338, 341, 344, 349, 352, 358, 362, 366, 369, 372, 378, 380, 381, 389, 392, 393, 394, 405, 406, 408, 410, 412, 421, 425, 429, 433, 436, 436, 442, 447, 449, 451, 452, 459, 465, 477, 483, 487, 490, 499, 499, 507, 508, 518, 518, 529, 533, 541, 543, 546, 554, 560, 566, 572, 572, 596, 596, 604, 619, 621, 637, 640, 682, 683, 731, 745, 762, 768], "q = (1/2, 1/2, 0)": [-233, 88, 97, 116, 130, 132, 145, 146, 155, 157, 164, 170, 174, 174, 188, 190, 197, 197, 202, 208, 217, 218, 223, 232, 238, 240, 244, 249, 256, 257, 260, 263, 264, 273, 278, 278, 281, 289, 289, 302, 307, 309, 311, 311, 315, 316, 321, 322, 328, 331, 333, 334, 334, 337, 343, 345, 349, 357, 361, 366, 369, 369, 373, 381, 381, 382, 387, 397, 402, 403, 406, 407, 410, 413, 421, 427, 430, 432, 436, 439, 444, 446, 450, 451, 454, 459, 460, 474, 484, 487, 491, 495, 503, 509, 509, 517, 520, 524, 533, 542, 542, 544, 556, 558, 561, 569, 582, 596, 596, 603, 616, 621, 637, 640, 683, 684, 731, 744, 762, 770], "q = (0, 1/2, 0)": [-230, 71, 90, 109, 113, 116, 118, 141, 143, 157, 160, 166, 170, 173, 178, 185, 191, 192, 195, 199, 207, 213, 215, 220, 226, 226, 235, 245, 248, 249, 253, 261, 261, 262, 273, 276, 282, 284, 287, 292, 293, 300, 302, 308, 310, 313, 318, 319, 321, 325, 328, 332, 332, 336, 339, 343, 346, 355, 360, 366, 367, 370, 376, 377, 378, 382, 385, 386, 396, 397, 401, 410, 417, 419, 423, 427, 429, 435, 445, 446, 448, 452, 456, 459, 460, 463, 470, 472, 485, 488, 495, 496, 503, 511, 516, 519, 526, 528, 530, 533, 536, 544, 557, 561, 566, 575, 578, 581, 596, 606, 615, 621, 639, 641, 675, 682, 731, 736, 757, 762], "q = (0, 0, 1/2)": [-186, 56, 62, 68, 71, 117, 125, 131, 141, 149, 162, 167, 167, 172, 180, 184, 185, 193, 196, 198, 205, 208, 208, 213, 217, 225, 232, 234, 244, 244, 251, 258, 259, 269, 269, 272, 286, 288, 293, 293, 298, 303, 307, 308, 311, 312, 314, 316, 318, 326, 327, 332, 336, 340, 345, 348, 353, 356, 362, 364, 364, 372, 383, 387, 392, 396, 397, 401, 404, 407, 410, 415, 416, 419, 423, 429, 430, 435, 435, 450, 452, 463, 467, 473, 473, 476, 478, 484, 487, 488, 492, 495, 506, 511, 513, 516, 517, 536, 540, 544, 550, 553, 557, 560, 564, 571, 581, 585, 589, 595, 619, 622, 632, 640, 684, 685, 728, 739, 758, 761], "q = (1/2, 0, 0)": [-178, -46, -35, 110, 118, 120, 132, 132, 138, 146, 155, 160, 169, 169, 173, 186, 189, 194, 199, 208, 209, 211, 214, 221, 225, 233, 233, 236, 246, 252, 260, 260, 261, 267, 274, 277, 282, 285, 292, 294, 295, 304, 304, 308, 308, 315, 321, 321, 327, 332, 333, 335, 338, 339, 342, 347, 348, 351, 361, 365, 366, 374, 376, 377, 381, 386, 388, 394, 396, 398, 404, 405, 411, 420, 430, 431, 432, 437, 443, 443, 448, 453, 454, 456, 470, 476, 476, 478, 482, 487, 494, 496, 502, 507, 519, 529, 533, 534, 541, 542, 547, 553, 554, 561, 562, 572, 580, 585, 594, 603, 615, 618, 633, 636, 678, 678, 732, 742, 758, 773], "q = (1/2, 0, 1/2)": [-176, -55, -2, 107, 115, 117, 138, 139, 146, 152, 155, 156, 162, 170, 181, 189, 192, 195, 200, 204, 208, 212, 213, 225, 227, 235, 235, 236, 246, 252, 253, 259, 263, 270, 271, 273, 275, 279, 288, 292, 299, 300, 302, 308, 315, 317, 319, 319, 323, 329, 329, 332, 335, 338, 349, 350, 352, 353, 362, 363, 369, 370, 375, 380, 384, 385, 394, 395, 398, 399, 410, 412, 413, 414, 416, 432, 435, 437, 443, 445, 448, 452, 453, 462, 466, 467, 473, 480, 484, 484, 497, 498, 506, 510, 519, 529, 532, 534, 538, 541, 543, 551, 554, 558, 570, 570, 580, 584, 594, 603, 613, 621, 631, 636, 677, 680, 733, 742, 756, 772]}, "dispersion_cm-1": {"(ζ, 0, 0)": {"ζ = 0": [-175, 0, 0, 0, 107, 113, 126, 134, 137, 155, 163, 167, 173, 177, 182, 183, 187, "…", 685, 730, 738, 756, 763], "ζ = 1/4*": [-138, 57, 68, 83, 108, 111, 115, 126, 138, 143, 150, 163, 164, 171, 181, "…", 683, 728, 741, 757, 768], "ζ = 1/2": [-178, -46, -35, 110, 118, 120, 132, 132, 138, 146, 155, 160, 169, 169, 173, "…", 678, 732, 742, 758, 773]}, "(0, ζ, 0)": {"ζ = 0": [-175, 0, 0, 0, 107, 113, 126, 134, 137, 155, 163, 167, 173, 177, 182, 183, 187, "…", 685, 730, 738, 756, 763], "ζ = 1/4*": [-193, 48, 57, 108, 111, 120, 124, 132, 140, 150, 152, 161, 165, 176, 177, "…", 683, 730, 738, 757, 762], "ζ = 1/2": [-230, 71, 90, 109, 113, 116, 118, 141, 143, 157, 160, 166, 170, 173, 178, "…", 682, 731, 736, 757, 762]}, "(0, 0, ζ)": {"ζ = 0": [-175, 0, 0, 0, 107, 113, 126, 134, 137, 155, 163, 167, 173, 177, 182, 183, 187, "…", 685, 730, 738, 756, 763], "ζ = 1/4*": [-181, 30, 35, 63, 86, 104, 128, 133, 148, 159, 163, 167, 170, 175, 178, "…", 685, 729, 739, 757, 762], "ζ = 1/2": [-186, 56, 62, 68, 71, 117, 125, 131, 141, 149, 162, 167, 167, 172, 180, "…", 685, 728, 739, 759, 761]}}, "density_of_states": {"bin_width_cm-1": 40, "percent_of_modes": [0, 1, 2, 4, 7, 7, 7, 9, 10, 8, 8, 8, 7, 6, 5, 4, 1, 1, 2, 1], "percent_imaginary": 1.0}, "mean_frequency_cm-1": null, "zero_point_energy_meV_per_atom": null, "vibrational_entropy_J_per_K_mol_atoms": null, "isochoric_heat_capacity_J_per_K_mol_atoms": null}, "ground_state": {"method": "r²SCAN+U", "program": "our DFT code", "energy_above_hull_meV_per_atom": 4, "magnetic_order": "ferromagnetic"}, "notes_on_the_results": {"notes": ["The imaginary modes weren't calculated again with more k-points, although too few can make one where the bands are steep.", "There are imaginary modes at 8 of the 8 wavevectors that were calculated. The lowest calculated mode is 240i cm⁻¹ at q = (0, 1/2, 1/2). It has 52% of its kinetic energy on V and 48% on O. O moves furthest. So the crystal, as calculated, would distort at 0 K, unless zero-point motion prevents it. Heat can make such a structure stable, which harmonic phonons can't show.", "The sums over the modes don't count as values, since they need every mode to be real. With every imaginary mode, which is 1.0% of all, taken as a real one of the same size, the sums over the zone give a mean frequency of 376 cm⁻¹, a zero-point energy of 70.0 meV per atom, and at 298 K an entropy of 16.4 and a heat capacity of 18.8 J/(K·mol of atoms). The lowest gap in the spectrum runs from 643 to 675 cm⁻¹.", "It's calculated as a metal, without LO–TO splitting, so if the real crystal has a gap, the top of each band of modes may be too low.", "The forces are those of its calculated ferromagnetic order at 0 K.", "The remaining notes are on the crystal's structure and ground state.", "The crystal comes out as a metal with its U, which suits insulators: a U favours moments, and an order of charges or orbitals that would open a gap can be missed."]}, "run_times": {"this_property": ["Our DFT code, r²SCAN+U single point, 330 runs (spin-polarised): from 75 s (40 atoms, 128 k-points) to 36 min (80 atoms, 64 k-points) on 16 vCPUs, summing to 47 h.", "Our DFT code, r²SCAN+U single point, 226 runs (spin-polarised): from 9 s (40 atoms, 128 k-points) to 18 s (80 atoms, 64 k-points) on one H100 GPU, summing to 53 min.", "phonopy, phonon spectrum and thermal properties from given force constants (40 atoms): 8 s on 4 vCPUs (AMD EPYC).", "phonopy, phonon density of states from given force constants (40 atoms): 1 s on 4 vCPUs (AMD EPYC).", "phonopy, phonon dispersion from given force constants (40 atoms): 2 s on 4 vCPUs (AMD EPYC).", "Together these used 752 vCPU-hours and 53 min of an H100."]}}